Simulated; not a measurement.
{"formula": "Na3UTe4", "space_group": "P2/c", "property": "magnetic ordering temperature, exchange couplings and magnons", "method": {"name": "r²SCAN linear response, with a classical Monte Carlo", "program": "The DFT code and UppASD 6.0.2", "known_error": "Our tests had too few crystals with such spins to give its error."}, "notes": ["The spins are turned slightly, with all the electrons free to relax, and the energy is mapped on E = −Σ J e·e over pairs of unit vectors, so a positive J favours parallel spins.", "The response is on a k-mesh of 36 points, with 332 empty bands and a smearing of 0.05 eV.", "The Curie–Weiss temperature is much rougher than an ordering temperature, and can have the wrong sign where couplings compete.", "With the same couplings, quantum spins S would have mean-field and Curie–Weiss temperatures (S + 1)/S times as large as these classical ones.", "The remaining notes are on the crystal's structure and ground state.", "A partly filled 5f shell has several states in r²SCAN, and a calculation can end in one that is up to 0.1 eV per atom above the lowest, with another gap and another ranking of the magnetic orders.", "The ground state's moments on uranium are the spins alone, without the orbital moments that spin–orbit coupling brings. The real moments on uranium, and their order, may be quite different, or they may vanish.", "With moments on an open 5f shell, the gap in r²SCAN+rVV10 was typically one to two thirds of HSE06's in our tests, both without spin–orbit coupling, which may narrow them.", "r²SCAN+rVV10 can choose the wrong magnetic order, or give one to a crystal that really has none."], "caution": "Some of these results are doubtful; see the notes after them.", "values": {"neel_temperature_K": null}, "structure": {"cell": {"a": 7.761, "b": 9.014, "c": 7.684, "beta": 109.97}, "sites": [["Na", "2e", 0, 0.1135, 0.25], ["Na", "2e", 0, 0.6298, 0.25], ["Na", "2f", 0.5, 0.8807, 0.25], ["U", "2f", 0.5, 0.3648, 0.25], ["Te", "4g", 0.2569, 0.1405, 0.0168], ["Te", "4g", 0.273, 0.3895, 0.4988]], "relaxed_in": "r²SCAN+rVV10", "starting_structure": "a calculated one from the Alexandria database"}, "ground_state": {"method": "r²SCAN+rVV10", "program": "dft", "energy_above_hull_meV_per_atom": 21, "magnetic_order": "antiferromagnetic"}, "notes_on_the_results": {"notes": ["Because of the f moments of U, none of the figures below is given as a value.", "In this calculation it is an insulator. Its spins are U 1.12 μB, with what they induce around them. Spin–orbit coupling is left out, and the functional describes the f moments of U badly, so what follows may be far from the truth.", "The chief couplings in meV, each with the first atom's number of such neighbours and how their spins lie: U–U −14.3 (2 at 4.55 Å, opposed), −0.8 (2 at 7.68 Å, parallel), −0.43 (2 at 7.76 Å, opposed), −0.50 (2 at 7.78 Å, parallel), −1.6 (2 at 8.86 Å, opposed), −1.0 (2 at 9.89 Å, opposed).", "All of one atom's couplings add up to: U +30.7 meV. In such a sum each counts as positive where it favours this order. The model fades them out between 7 and 14 Å, and each sum is of the faded ones, though the chief couplings are given whole. In the model, parallel spins lie 34 meV per spin above this order, with the structure held.", "In the model this order is stable against every small turn, so no spiral, canting or other order lies lower.", "In a classical Monte Carlo (UppASD) it orders at 49 K, against 119 K in mean field. The Curie–Weiss temperature is −147 K for these classical spins.", "Magnons, by UppASD's linear spin-wave theory without anisotropy: their band is 53 meV wide, and long waves travel at 33 km/s in the fastest direction and 17 in the slowest.", "The remaining notes are on the crystal's structure and ground state.", "The ground state's band edges weren't searched for again with spin–orbit coupling, so its gap with that may be too wide."]}, "run_times": {"this_property": ["r²SCAN single point (32 atoms, 24 k-points, spin-polarised, light settings): 24 s on 16 vCPUs (Intel Xeon).", "r²SCAN single point with exchange couplings (32 atoms, 36 k-points, spin-polarised): 11 min on 32 vCPUs (AMD EPYC).", "UppASD, classical Heisenberg Monte Carlo temperature scan with the model's ground state and spin waves (4 spins and 92 couplings per cell, supercells of some thousands of spins): 20 s on 16 vCPUs (Intel Xeon).", "Together these used 5.9 vCPU-hours."]}}